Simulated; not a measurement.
{"material": "amorphous SiO₂/largely crystalline HfO₂ with an oxide layer of 50% Al and 50% Mg, at 3.6×10¹⁴ cations/cm²", "family": "thinner and thicker dipole layers between amorphous silica and largely crystalline hafnia", "design": {"dopant": "Mg", "codopant": "Al", "share": 50, "cations": 4}, "added_cations_1e14_per_cm2": {"Al": 1.81, "Mg": 1.81}, "method": "Learned potentials made this structure. NEP89 quenched the two films, and PET-MAD relaxed them, and then, with every mass set to 25 u, melted the middle of the stack at 5000 K, held it at 3200 K for 4.5 ps, cooled it to 1400 K in 9 ps and then to 100 K, and relaxed it. r²SCAN at 500 eV (PAW, Γ point, dipole correction) then relaxed it for up to 12 steps, towards 0.12 eV/Å. Atoms tagged 0 stayed where the potentials put them, and those tagged 2 moved as one body. The undoped stacks' and crystalline oxides' values were calculated beforehand in the DFT code, with the same PAW files. A threshold shift is the vacuum step of a blank, which is the same stack with a layer of HfO₂, less this stack's. The blank's layer has as many cations as this one. What HSE06 adds to the blank is taken from a blank with eight. No cell was tested for whether bonds still join the silica to the hafnia.", "check_against_measurements": "At this dose the method failed its check. With La, Al and Y, mean shifts from the blank were 0.165 V off, where predicting no shift gives 0.166, though the three came out in the measured order. From the stack with no layer, which wasn't the check's zero, they were 0.05 V off. The measured values were interpolated or scaled from other doses, and the other elements and quantities are unchecked at this one. Measured with Al alone, in other stacks: +40 mV for each 10¹⁴/cm² (Suarez-Segovia et al., IEEE Electron Device Letters), and +0.12 V for 0.56 nm of its oxide (Zheng et al., IEEE Transactions on Electron Devices, 2022). Measured with Mg alone, in other stacks: −0.2 V (Ritzenthaler et al., ICICDT 2015) and −0.5 V (Sato et al., VLSI Symposium 2008), both at unknown doses.", "limits": "There is no silicon channel, gate metal or fixed charge, and the layer was put at the interface by hand. The potentials have no explicit long-range electrostatics. PET-MAD's energies favour large dipoles more than r²SCAN's do, so it probably exaggerates differences between layers. The slab's free faces can set its gap. The melt's height is fixed by an assumed volume for each oxide, which the added thickness mostly repeats.", "note": "This is one small glass. Its step scatters from glass to glass by 0.6 to 1.2 V, depending on the layer, so only the mean of many is a prediction. A state's shares are as the DFT code divides it among the atoms, and another division would give other shares.", "zero_of_the_shifts": "The blank only adds HfO₂ to HfO₂, which should shift nothing, yet its vacuum step lies 0.21 ± 0.05 V from that of the stack with no layer, for an unknown cause. So the zero of these shifts is unsure by about that much, and those from the blank were mostly more negative than the measured ones. This layer's mean shift is negative from the blank and positive from the stack with no layer, so the calculation doesn't show which way it moves a threshold.", "threshold_shift_of_all_cells_V": {"mean": -0.054, "standard_error": 0.075, "cells": 126, "mean_from_the_stack_with_no_layer": 0.156}, "r2SCAN": {"vacuum_step_hafnia_less_silica_eV": -1.05, "slab_gap_eV": 3.868, "highest_filled_state_shares": {"O": 0.94, "Si": 0.05, "Hf": 0.01, "Al": 0.0, "Mg": 0.01}, "lowest_empty_state_shares": {"O": 0.47, "Si": 0.01, "Hf": 0.51, "Al": 0.01, "Mg": 0.01}, "threshold_shift_V": -0.546, "largest_force_left_eV_per_angstrom": 0.07, "dopants": {"Al": {"effective_coordination_number": 4.4, "oxygen_bond_angstrom": 1.798, "share_of_its_oxygens_on_Si": 0.44, "share_of_its_oxygens_on_Hf": 0.78}, "Mg": {"effective_coordination_number": 3.99, "oxygen_bond_angstrom": 1.998, "share_of_its_oxygens_on_Si": 0.67, "share_of_its_oxygens_on_Hf": 0.67}}, "Si_O_Si_bridges": 40, "oxygens_on_one_Si": 16, "O_O_bonds": 0}, "structure_from_the_learned_potentials": {"cell_angstrom": [10.5, 10.5, 27.0], "elements": "O O Si O O O O O O Si Si O Si Si Si O O O Si O O O Si O O O Si Si O O Si O O O Si O Si O O Si O O O O O Si O Si O Si Si O O Si Si Si O O O O O Si O O O O Si Si O O O O Hf O O Hf Hf O O Hf O O O Hf O O O O O O O O O Hf O O O Hf Hf O O Hf O Hf O O Hf O Hf O Hf O O O Hf O Hf Hf O O O O O Hf Hf O Hf Hf Hf Hf O O O O O O Hf O O O O Hf O O Al O Mg O Mg Al O O O", "tags": "011110111000001011111011111000010110111000100010011000110110111011010101211221211111222112112222112221111222212121111222221121121111112211222222111111111", "positions_angstrom": [[4.499, 5.243, 7.951], [1.8, 2.519, 9.768], [6.821, 4.371, 11.353], [4.817, 5.345, 15.095], [10.33, 9.302, 10.273], [5.368, 9.921, 7.781], [6.432, 4.444, 12.951], [8.058, 0.124, 10.381], [9.97, 6.337, 10.565], [0.792, 3.009, 8.602], [7.914, 2.068, 6.327], [8.447, 5.785, 8.46], [2.76, 0.124, 5.587], [0.438, 2.083, 5.817], [8.477, 6.476, 9.902], [2.792, 8.955, 5.173], [1.307, 5.267, 12.137], [8.124, 8.03, 9.755], [10.25, 5.578, 11.944], [3.637, 6.052, 12.656], [6.92, 9.692, 14.24], [0.823, 3.657, 5.432], [4.554, 8.533, 10.653], [5.826, 1.181, 9.745], [8.566, 8.826, 12.228], [7.747, 3.079, 10.92], [1.55, 1.885, 11.271], [3.788, 9.513, 7.974], [1.086, 4.467, 7.883], [6.609, 2.054, 5.322], [2.963, 7.455, 6.004], [4.875, 7.037, 10.048], [4.731, 3.863, 5.697], [2.082, 0.383, 11.341], [4.587, 5.457, 9.568], [4.02, 1.155, 5.168], [2.616, 5.888, 11.425], [1.563, 0.404, 14.303], [9.773, 6.184, 13.367], [8.201, 5.135, 7.004], [9.337, 1.757, 5.574], [6.716, 5.608, 6.434], [9.612, 4.093, 12.11], [8.079, 3.522, 7.031], [2.84, 0.066, 7.206], [6.01, 0.874, 8.197], [5.657, 4.437, 10.239], [5.057, 2.26, 5.855], [9.622, 5.495, 6.233], [9.364, 2.945, 10.925], [6.542, 0.386, 10.964], [3.342, 8.028, 7.481], [1.396, 0.926, 5.127], [5.08, 5.308, 6.422], [0.041, 0.996, 14.542], [5.809, 4.178, 14.461], [7.493, 1.018, 7.518], [0.208, 2.573, 14.507], [3.626, 8.73, 11.986], [1.676, 6.366, 6.021], [3.212, 4.962, 10.246], [8.403, 9.527, 13.668], [9.871, 3.27, 9.414], [4.261, 6.503, 5.624], [3.542, 9.356, 9.59], [7.6, 5.768, 11.057], [0.707, 5.04, 6.37], [8.783, 9.22, 10.649], [0.707, 1.94, 7.399], [2.264, 2.687, 12.482], [5.08, 1.998, 7.468], [5.889, 9.363, 10.927], [9.108, 4.589, 20.334], [0.197, 5.592, 15.696], [4.408, 7.562, 17.054], [3.856, 2.002, 21.44], [7.356, 2.003, 21.442], [8.984, 4.706, 18.153], [5.605, 5.951, 21.815], [4.11, 0.938, 17.506], [8.51, 2.064, 17.623], [1.177, 8.547, 13.034], [5.872, 2.142, 17.932], [7.195, 0.454, 17.763], [0.352, 8.725, 20.058], [9.109, 3.146, 21.864], [3.856, 8.724, 20.055], [3.083, 2.055, 16.294], [5.812, 0.558, 16.071], [3.86, 6.003, 19.856], [4.797, 8.157, 14.294], [2.216, 10.18, 18.16], [7.35, 8.723, 20.057], [9.1, 9.837, 20.342], [7.354, 6.004, 19.856], [9.101, 0.703, 21.814], [2.455, 7.457, 14.974], [2.394, 8.518, 17.018], [5.604, 9.841, 20.344], [7.36, 3.474, 20.048], [2.105, 3.144, 21.858], [10.43, 1.424, 17.845], [5.61, 4.803, 18.159], [0.383, 7.38, 14.601], [4.934, 2.83, 14.331], [0.356, 6.005, 19.855], [5.608, 4.591, 20.333], [5.604, 0.706, 21.821], [0.353, 7.248, 21.444], [9.2, 10.114, 18.209], [3.854, 7.249, 21.444], [10.388, 1.798, 11.437], [9.1, 8.392, 21.869], [4.044, 0.544, 13.65], [0.476, 5.085, 17.622], [0.417, 8.385, 16.464], [5.659, 9.008, 15.928], [0.354, 2.001, 21.438], [2.104, 5.949, 21.811], [3.858, 3.473, 20.046], [2.104, 0.702, 21.811], [0.352, 0.754, 19.855], [6.538, 1.142, 12.318], [7.222, 3.709, 17.553], [7.35, 7.248, 21.446], [5.48, 9.907, 18.229], [1.568, 8.997, 11.07], [2.104, 9.836, 20.339], [3.868, 5.782, 17.815], [3.058, 9.358, 13.825], [9.212, 8.591, 14.778], [10.159, 0.43, 16.073], [2.002, 6.737, 17.747], [0.479, 3.129, 17.231], [3.862, 0.754, 19.857], [2.104, 8.392, 21.867], [2.98, 2.07, 14.255], [7.051, 3.987, 15.552], [7.351, 0.754, 19.858], [0.356, 3.474, 20.044], [5.601, 8.395, 21.873], [2.108, 4.588, 20.333], [9.104, 5.951, 21.813], [5.607, 3.148, 21.859], [3.968, 6.612, 14.237], [7.559, 9.122, 16.734], [9.925, 4.294, 14.336], [9.303, 0.404, 13.677], [5.925, 1.001, 14.062], [9.357, 9.277, 16.538], [3.637, 9.796, 15.974], [2.355, 4.449, 18.24], [2.109, 7.176, 10.611]]}, "structure_after_r2SCAN": {"cell_angstrom": [10.5, 10.5, 27.0], "elements": "O O Si O O O O O O Si Si O Si Si Si O O O Si O O O Si O O O Si Si O O Si O O O Si O Si O O Si O O O O O Si O Si O Si Si O O Si Si Si O O O O O Si O O O O Si Si O O O O Hf O O Hf Hf O O Hf O O O Hf O O O O O O O O O Hf O O O Hf Hf O O Hf O Hf O O Hf O Hf O Hf O O O Hf O Hf Hf O O O O O Hf Hf O Hf Hf Hf Hf O O O O O O Hf O O O O Hf O O Al O Mg O Mg Al O O O", "tags": "011110111000001011111011111000010110111000100010011000110110111011010101211221211111222112112222112221111222212121111222221121121111112211222222111111111", "positions_angstrom": [[4.499, 5.243, 7.951], [1.851, 2.524, 9.72], [6.92, 4.409, 11.366], [4.907, 5.238, 15.148], [10.529, 9.305, 10.133], [5.368, 9.921, 7.781], [6.497, 4.497, 12.947], [8.212, 0.119, 10.252], [10.103, 6.279, 10.498], [0.792, 3.009, 8.602], [7.914, 2.068, 6.327], [8.447, 5.785, 8.46], [2.76, 0.124, 5.587], [0.438, 2.083, 5.817], [8.588, 6.472, 9.889], [2.792, 8.955, 5.173], [1.421, 5.36, 12.26], [8.298, 8.03, 9.705], [10.354, 5.611, 11.926], [3.818, 5.991, 12.65], [7.138, 9.609, 14.147], [0.823, 3.657, 5.432], [4.704, 8.501, 10.588], [5.908, 1.178, 9.752], [8.819, 8.869, 12.124], [7.855, 3.106, 11.015], [1.665, 1.873, 11.22], [3.788, 9.513, 7.974], [1.086, 4.467, 7.883], [6.609, 2.054, 5.322], [2.963, 7.455, 6.004], [4.987, 7.007, 9.986], [4.731, 3.863, 5.697], [2.204, 0.374, 11.29], [4.664, 5.424, 9.561], [4.02, 1.155, 5.168], [2.751, 5.861, 11.46], [1.798, 0.248, 14.232], [9.842, 6.213, 13.327], [8.201, 5.135, 7.004], [9.337, 1.757, 5.574], [6.716, 5.608, 6.434], [9.827, 4.076, 12.103], [8.079, 3.522, 7.031], [2.84, 0.066, 7.206], [6.01, 0.874, 8.197], [5.796, 4.456, 10.207], [5.057, 2.26, 5.855], [9.622, 5.495, 6.233], [9.463, 2.929, 10.948], [6.709, 0.34, 10.891], [3.342, 8.028, 7.481], [1.396, 0.926, 5.127], [5.08, 5.308, 6.422], [0.307, 0.881, 14.473], [5.925, 4.106, 14.446], [7.493, 1.018, 7.518], [0.642, 2.44, 14.431], [3.818, 8.68, 11.93], [1.676, 6.366, 6.021], [3.322, 4.903, 10.291], [8.626, 9.513, 13.587], [9.887, 3.258, 9.417], [4.261, 6.503, 5.624], [3.61, 9.326, 9.59], [7.733, 5.794, 11.085], [0.707, 5.04, 6.37], [8.986, 9.242, 10.54], [0.707, 1.94, 7.399], [2.412, 2.691, 12.396], [5.08, 1.998, 7.468], [6.05, 9.324, 10.799], [9.38, 4.475, 20.208], [0.581, 5.472, 15.534], [4.661, 7.458, 16.954], [4.128, 1.889, 21.313], [7.628, 1.89, 21.315], [9.266, 4.612, 18.02], [5.877, 5.838, 21.688], [4.366, 0.83, 17.391], [8.781, 1.966, 17.504], [1.384, 8.489, 12.958], [6.139, 2.038, 17.838], [7.46, 0.37, 17.641], [0.624, 8.612, 19.932], [9.381, 3.033, 21.737], [4.128, 8.611, 19.929], [3.303, 1.931, 16.201], [6.056, 0.473, 15.973], [4.132, 5.89, 19.73], [5.045, 8.049, 14.225], [2.452, 10.076, 18.046], [7.622, 8.61, 19.93], [9.372, 9.724, 20.215], [7.626, 5.891, 19.73], [9.373, 0.59, 21.688], [2.68, 7.412, 14.912], [2.647, 8.395, 16.923], [5.876, 9.728, 20.218], [7.632, 3.361, 19.922], [2.377, 3.031, 21.731], [10.709, 1.331, 17.746], [5.882, 4.7, 18.062], [0.603, 7.319, 14.494], [5.063, 2.769, 14.238], [0.628, 5.892, 19.728], [5.88, 4.478, 20.206], [5.876, 0.593, 21.694], [0.625, 7.134, 21.318], [9.471, 10.013, 18.101], [4.126, 7.136, 21.318], [10.5, 1.777, 11.418], [9.372, 8.279, 21.742], [4.227, 0.486, 13.563], [0.756, 4.983, 17.485], [0.642, 8.247, 16.387], [5.919, 8.906, 15.853], [0.626, 1.888, 21.312], [2.376, 5.836, 21.684], [4.13, 3.36, 19.92], [2.376, 0.589, 21.685], [0.624, 0.641, 19.729], [6.781, 1.029, 12.275], [7.485, 3.606, 17.468], [7.622, 7.135, 21.319], [5.749, 9.798, 18.108], [1.732, 8.977, 11.008], [2.376, 9.723, 20.213], [4.144, 5.643, 17.652], [3.304, 9.281, 13.771], [9.475, 8.583, 14.667], [10.429, 0.33, 15.99], [2.278, 6.619, 17.647], [0.736, 3.029, 17.106], [4.134, 0.641, 19.731], [2.376, 8.278, 21.741], [3.114, 1.994, 14.17], [7.167, 3.888, 15.5], [7.623, 0.641, 19.732], [0.628, 3.361, 19.918], [5.873, 8.282, 21.747], [2.38, 4.475, 20.206], [9.376, 5.838, 21.686], [5.879, 3.035, 21.733], [4.168, 6.544, 14.228], [7.829, 9.036, 16.625], [10.461, 4.19, 14.153], [9.503, 0.416, 13.632], [6.093, 0.933, 13.995], [9.621, 9.183, 16.447], [3.906, 9.701, 15.901], [2.629, 4.332, 18.112], [2.244, 7.124, 10.609]]}, "run_times": ["melt and quench of 2 cells with the learned potential PET-MAD, 64 runs (153 atoms): 1,910 to 5,342 s each on 4 vCPUs (AMD EPYC, Intel Xeon).", "r²SCAN relaxation, 128 runs (153 atoms): 105 to 599 s each on 16 vCPUs (AMD EPYC, Intel Xeon).", "HSE06 single point, 3 runs (153 atoms): 315 to 392 s each on 16 vCPUs (AMD EPYC)."]}